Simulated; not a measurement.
{"formula": "Sr3Ca3SnS8", "space_group": "R-3m", "property": "spin–orbit splittings at the band edges", "method": {"name": "r²SCAN with spin–orbit coupling", "program": "dft", "known_error": "In our tests on 11 semiconductors with no atom heavier than tellurium, r²SCAN's split-off energies were typically 5% under the measured ones (in Carrier and Wei, arXiv:cond-mat/0403409), while its gaps are usually too narrow, and its spin splittings have had only one test against measurement (Sakano et al., arXiv:1205.3005)."}, "notes": ["The bands, and so the gap, were made self-consistent with spin–orbit coupling, with no atom moved.", "The crystal has an inversion, which with time reversal keeps every level twofold, so no band's spins are split.", "The remaining notes are on the crystal's structure and ground state.", "The gap in r²SCAN+rVV10 is typically 20 to 30% too narrow, by our tests."], "values": {"r²SCAN_gap_without_the_coupling_eV": 1.49, "r²SCAN_gap_with_the_coupling_eV": 1.46, "valence_top_at": "Γ", "conduction_bottom_at": "Γ", "valence_split_off_energy_eV": 0.1, "valence_spin_splitting_meV": 0, "valence_spin_splitting_coefficient_α_eV_Å": 0, "conduction_spin_splitting_meV": 0, "conduction_spin_splitting_coefficient_α_eV_Å": 0}, "structure": {"cell": {"a": 8.135, "c": 20.4}, "sites": [["Sr", "9d", 0.5, 0, 0.5], ["Ca", "9e", 0.5, 0, 0], ["Sn", "3a", 0, 0, 0], ["S", "6c", 0, 0, 0.2545], ["S", "18h", 0.1533, 0.8467, 0.0721]], "relaxed_in": "r²SCAN+rVV10", "starting_structure": "a calculated one from the Alexandria database"}, "ground_state": {"method": "r²SCAN+rVV10", "program": "dft", "energy_above_hull_meV_per_atom": 38, "magnetic_order": "none"}, "notes_on_the_results": {"notes": ["Without the coupling, the valence edge at Γ has three levels within 26 meV. With it, the second pair of levels there lies 12 meV lower than the first, and the third 108 meV lower. That fits one threefold level which the crystal field has split, with a split-off energy of 100 meV, though the levels' orbitals weren't examined.", "Without the coupling, the conduction edge isn't a threefold level that lies clear of the other bands, so it gets no split-off energy."]}, "run_times": {"this_property": ["r²SCAN single point, 2 runs (15 atoms): 13 s (3×3×3 k-mesh) and 17 s (5×5×5 k-mesh) on 4 vCPUs (AMD EPYC).", "r²SCAN single point with band energies, 2 runs (15 atoms, 3×3×3 k-mesh): 12 s (bands at 3 k-points) and 20 s (bands at 35 k-points) on 4 vCPUs (AMD EPYC).", "r²SCAN+SOC single point with band energies (15 atoms, 3×3×3 k-mesh, with a search for the band edges over many further k-points): 12 s on 16 vCPUs (AMD EPYC).", "Together these used 7.3 vCPU-minutes."]}}